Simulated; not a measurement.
{"formula": "NiAlTe", "space_group": "R3m", "property": "optical response and colour of a metal", "method": {"name": "r²SCAN+rVV10", "program": "dft", "known_error": "In our tests on 21 metals, its reflectance near 633 nm missed the measured one by 4 percentage points in the median, but by 19 to 28 in copper, TiN and AuAl₂, and in an earlier test by 38 in VN."}, "notes": ["The spectrum is that of independent particles, without local fields or spin–orbit coupling. The free electrons' damping isn't calculated, but taken as 0.1 eV. The transitions between bands are smeared by 0.1 eV, and their lifetimes, which would smooth peaks and dips, are left out.", "A reflectance is a flat surface's at normal incidence, and the colour is that of its mirror reflection in daylight. They and ε are means over polarisations. The film is free-standing and has that mean ε, and the sunlight is AM1.5G. The sphere is far smaller than the wavelength, and a value for a range is a mean over photon energy.", "Local fields would change ε most for light polarised perpendicular to its layers.", "The lowest plasmon is taken as the first energy at which ε₁ rises through zero with an ε₂ under 2, or under 5 if that zero is sharp. The strongest peak of energy loss can lie far higher. Over 8 eV ε₁ often grazes zero, so the plasmon can be many eV wide, and another zero could have counted. Its energy hasn't been tested against measurement."], "values": {"unscreened_plasma_energy_of_free_electrons_eV": 2.25, "least_unscreened_plasma_energy_over_polarisations_eV": 1.87, "polarisation_of_plasmon_and_onset": "across c", "lowest_plasmon_eV": 17.47, "interband_onset_eV": null, "reflectance_percent": {"450 nm": 40, "550 nm": 39, "633 nm": 45, "650 nm": 46}, "permittivity_at_633_nm": {"ε1": 6.8, "ε2": 16}, "interband_ε2": {"0.5 eV": 2.1, "0.75 eV": 0.62, "1 eV": 0.55, "1.25 eV": 0.89, "1.5 eV": 12, "2 eV": 15, "3 eV": 11, "5 eV": 12}, "colour_CIELAB": {"L*": 70, "a*": 6, "b*": 1, "C*": 6}, "sunlight_absorbed_by_an_opaque_piece_percent": 59, "daylight_through_a_10_nm_film_percent": 36, "width_of_hyperbolic_range_eV": 0.0, "absorption_of_a_small_sphere_in_water_um2_per_um3": {"400 to 700 nm": 13, "700 to 1350 nm": 1.5}, "mean_interband_ε2_from_800_to_2500_nm": 2.4}, "structure": {"cell": {"a": 4.032, "c": 25.077}, "sites": [["Ni", "3a", 0, 0, 0], ["Ni", "3a", 0, 0, 0.386], ["Al", "3a", 0, 0, 0.0956], ["Al", "3a", 0, 0, 0.6908], ["Te", "3a", 0, 0, 0.2826], ["Te", "3a", 0, 0, 0.4881]], "relaxed_in": "r²SCAN+rVV10", "starting_structure": "a calculated one from the Alexandria database"}, "ground_state": {"method": "r²SCAN+rVV10", "program": "dft", "energy_above_hull_meV_per_atom": 22, "magnetic_order": "none"}, "notes_on_the_results": {"notes": ["The free electrons' plasma energy is 2.25 eV (2.4 across c and 1.9 along c). The plasmon is given for light polarised across c, where the crystal conducts best. That polarisation's ε₁ first rises through zero at 0.62 eV, but with an ε₂ of 4.1 that is too damped to count as a plasmon. With such a loss a zero counts only if its width is under a fifth of its energy, and this one's width is 0.16 eV, which depends on the assumed damping. The lowest zero that is sharp, or has little loss, is the plasmon at 17.47 eV.", "Up to 8 eV, the mean ε₂ of the transitions between bands has local peaks of 25 at 1.7 eV, 13 at 2.8 eV and 13 at 5.2 eV. For light polarised across c, the ε₂ of the transitions between bands is already over 1 at 0.3 eV, the lowest energy that is looked at, so no onset is given. But it falls under 1 higher up. Counting only energies below 5 eV, it stays there longest from 0.70 eV, and that stretch ends at 1.29 eV. A clear window, in which it stays under 1 just above the plasmon, is looked for only where the plasmon lies under 5 eV.", "At 633 nm, depending on the polarisation, it reflects 47% across c and 41% along c, a contrast of 6 points.", "Between 0.5 and 5 eV, a small sphere of it in water absorbs with its most prominent peak at 0.57 eV, where its cross-section for each volume is 8.9 μm² per μm³ and ε is −2.5 + 5.1i for the polarisation that absorbs most. By 5 eV that cross-section has risen further, to 30. The sphere's plasmon needs ε₁ near −3.5 and a small ε₂.", "From 5.25 eV to 5.74 eV, ε₁ is negative for one polarisation and positive for another, and that is the widest of several such stretches. But to count as hyperbolic it has to be larger in size than ε₂ in both, and no such range is 0.05 eV wide. Within that stretch it comes nearest at 5.37 eV, where ε is 1.9 + 11i across c and −2.4 + 14i along c."]}, "run_times": {"this_property": ["r²SCAN+rVV10 single point with independent-particle optics (6 atoms, 578 k-points, 289-point k-mesh for the optics, 83 bands, k·p interpolation between the k-points): 61 s on 4 vCPUs (AMD EPYC)."]}}